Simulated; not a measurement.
{"formula": "AlSe", "space_group": "R3m", "property": "relaxed structure and formation energy", "method": {"name": "r²SCAN+rVV10", "program": "dft", "known_error": "On layered crystals in our tests, it missed measured formation enthalpies by 0.08 eV per atom and volumes by 1.9% on average. Its competing phases and elements may have used any of our builds. Put on one zero, their energies agreed within 0.13 meV per atom in nine of ten, but about one magnetic run in fifty ended in another state."}, "notes": ["The hull is built from a list of measured and predicted phases of these elements, in the same method. Most of those were relaxed by a learned potential and then loosely by DFT, which in a few left the potential's cell as it was.", "A label such as Al1 counts that element's sites, in the structure's order.", "The formation energy is relative to fcc Al and trigonal Se.", "The gap in r²SCAN+rVV10 is typically 20 to 30% too narrow, by our tests."], "caution": "Some of these results are doubtful; see the notes after them.", "structure": {"cell": {"a": 3.747, "c": 24.663}, "sites": [["Al", "3a", 0, 0, 0], ["Al", "3a", 0, 0, 0.1045], ["Se", "3a", 0, 0, 0.2869], ["Se", "3a", 0, 0, 0.4843]], "relaxed_in": "r²SCAN+rVV10", "before_relaxation": {"source": "a calculated one, made by putting other elements into a structure from the Materials Project or the Crystallography Open Database and relaxing it with the learned potential PET-OMat", "space_group": "R3m", "cell": {"a": 3.784, "c": 27.496}, "sites": [["Al", "3a", 0, 0, 0], ["Al", "3a", 0, 0, 0.0939], ["Se", "3a", 0, 0, 0.2911], ["Se", "3a", 0, 0, 0.4694]]}}, "values": {"formation_energy_eV_per_atom": -0.819, "energy_above_hull_meV_per_atom": 11, "cohesive_energy_eV_per_atom": 4.04, "band_gap_eV": 1.48, "gap_is_direct": false, "least_direct_gap_eV": 2.63, "density_g_per_cm3": 3.52, "volume_Å3_per_atom": 24.98, "magnetic_order": "none", "dimensions_of_bonding": 2, "is_polar": true, "nearest_neighbours_Å": {"Al–Se": 2.45}, "neighbours": {"Al1": "3 Se at 2.45 Å and 1 Al at 2.58 Å [AlSe₃, with angles of 100°]", "Al2": "3 Se at 2.45 Å and 1 Al at 2.58 Å [AlSe₃, with angles of 100°]", "Se1": "3 Al at 2.45 Å", "Se2": "3 Al at 2.45 Å"}, "lowest_mixture_of_other_formulas": [{"formula": "Al2Se3", "space_group": "Pnma", "share_of_atoms": 0.833, "formation_energy_eV_per_atom": -0.996, "structure_is_by_analogy": true}, {"formula": "Al", "share_of_atoms": 0.167}], "energy_above_that_mixture_meV_per_atom": 11}, "notes_on_the_results": {"notes": ["DFT reaches this structure both by itself and after a learned potential has taken the relaxation's first steps. No distortion of lower symmetry was looked for, except any that an order of spins or orbitals brings, so the crystal may be unstable against one.", "Through its 3 Se, each Al shares corners with 6 Al (Al–Se–Al 100°).", "The strongest bonds, judged by their lengths, form layers, and the shortest contact between those is Se–Se at 3.99 Å.", "The Al₂Se₃ in the mixture lies 5 meV per atom below a measured form, which is in space group Cc (COD 2310488).", "Only estimates put some other structures of this formula higher, so one may still be lower. They rest on stored DFT results in the DFT code's r²SCAN, shifted by a fit to the scale of the DFT code's r²SCAN+rVV10. Only the shift depends on structures that a learned potential relaxed.", "No moments survive from a start with parallel spins.", "The band gap is indirect, from the zone-boundary point k = (0, 0, 1.5) to the zone-boundary point k = (0.5, 0, 0.5). The least direct gap lies at the zone-boundary point k = (0, 0, 1.5). Here k is in the reciprocal axes of the conventional cell."]}, "run_times": {"relaxation_and_ground_state": ["r²SCAN+rVV10 single point, 2 runs (4 atoms, 100 k-points, spin-polarised): 5 s each on 4 vCPUs (Intel Xeon).", "r²SCAN+rVV10 relaxation, 4 runs (4 atoms): from 4 s (64 k-points, 2 steps) to 16 s (400 k-points, 2 steps) on 4 vCPUs (Intel Xeon), summing to 41 s.", "r²SCAN+rVV10 single point with band energies, 2 runs (4 atoms, 100 k-points): 4 s (bands at 28 k-points) and 20 s (bands at 80 k-points) on 4 vCPUs (Intel Xeon).", "Together these used 5.0 vCPU-minutes."]}}